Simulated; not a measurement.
{"formula": "CrPt6Sn", "space_group": "P4/mmm", "property": "magnetic ground state among collinear orders", "method": {"name": "r²SCAN", "program": "dft", "known_error": "On metals of V to Ni other than oxides and halides in our tests, it told rightly whether a magnet has a net moment or is an antiferromagnet in 82 of 96, made strong magnets' net moments 14% too large on average, and gave moments to 13 of 22 that have no magnetic order. Its competing phases and elements may have used any of our builds. Put on one zero, their energies agreed within 0.13 meV per atom in nine of ten, but about one magnetic run in fifty ended in another state."}, "notes": ["The moments are spins alone, and a site's is that within a sphere whose radius is about 0.4 of its atom's shortest bond.", "The values with spin–orbit coupling rest on a further run, with no atom moved and the spins started along c. All the others leave it out.", "The polarisation is averaged over about 0.1 eV.", "Moments that are too large can reverse the polarisation's sign, as they do in iron.", "r²SCAN puts the magnetic metals Cr, Fe and Co too low in energy beside many of their compounds, so one that has been made can seem unstable, most of all where that element is among its competing phases.", "In our tests r²SCAN made most magnetic metals' net moments too large, a few by over half. A weak moment can be several times too large, and even a large one may not be real."], "caution": "Some of these results are doubtful; see the notes after them.", "structure": {"cell": {"a": 3.962, "c": 7.94}, "sites": [["Cr", "1a", 0, 0, 0], ["Pt", "1c", 0.5, 0.5, 0], ["Pt", "1d", 0.5, 0.5, 0.5], ["Pt", "4i", 0, 0.5, 0.2412], ["Sn", "1b", 0, 0, 0.5]], "relaxed_in": "r²SCAN", "starting_structure": "a calculated one from the Alexandria database"}, "values": {"magnetic_order": "ferromagnetic", "kind_of_order_is_decided_in_this_method": true, "net_moment_μB_per_formula_unit": 3.26, "magnetisation_T": 0.3, "site_moments_μB": {"Cr": 3.17}, "spin_polarisation_at_fermi_level_percent": 48, "with_spin_orbit": {"sizes_of_spin_moments_μB": {"Cr": 3.17}, "net_spin_moment_μB_per_formula_unit": 3.14}, "without_it_on_the_same_k_points": {"sizes_of_spin_moments_μB": {"Cr": 3.17}, "net_spin_moment_μB_per_formula_unit": 3.13}, "list_of_orders": [{"order": "parallel spins", "energy_meV_per_magnetic_atom": 0}, {"order": "spins opposed in none of the Cr–Cr pairs at 3.96 Å and half at 7.95 Å", "energy_meV_per_magnetic_atom": 34}, {"order": "spins opposed in all of the Cr–Cr pairs at 3.96 Å and none at 7.95 Å", "energy_meV_per_magnetic_atom": 42}, {"order": "spins opposed in none of the Cr–Cr pairs at 3.96 Å and all at 7.95 Å", "energy_meV_per_magnetic_atom": 70}]}, "ground_state": {"method": "r²SCAN", "program": "dft", "energy_above_hull_meV_per_atom": 22}, "notes_on_the_results": {"notes": ["By their coarse meshes of k-points, the list's energies can be several meV off.", "This is the lowest state found from seven collinear starts. The list's distances and energies, per Cr, are from rougher runs with fewer k-points, on the structure relaxed from parallel spins. With the two compared states relaxed and with the full k-points, the best other state (spins opposed in all of the pairs at 3.96 Å and none at 7.95 Å) lies 34 meV per Cr higher. The list leaves out further states, from +80 up."]}}